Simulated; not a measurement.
{"formula": "Ge13Si18P", "space_group": "Pm", "property": "Bader charges", "method": {"name": "r²SCAN, with Bader's analysis of the density", "program": "our DFT code", "known_error": "In our tests on over 100 crystals, our DFT code's and VASP's mean charges of an element differed by 0.01 e in the median, and by about 0.3 e at most, in perchlorates, where our DFT code's match a calculation with all the electrons."}, "notes": ["Sites are numbered by element in the order of the structure's list, and are given only where an element's atoms differ by 0.05 e or more.", "A Bader charge is not an oxidation state: in a salt it's usually smaller, and in an alloy it also counts how the atoms share the space.", "Our own script averages the atoms' charges, and gives any maximum of the density on a bond between two like atoms of a non-metal or metalloid to those atoms.", "Electrons between the atoms, as in an electride, count as an atom's unless the density has a maximum there."], "values": {"mean_charges_e": {"Ge": -0.2, "Si": 0.22, "P": -1.36}, "charges_of_unlike_sites_e": {"Ge1": -0.28, "Ge2": -0.28, "Ge3": -0.28, "Ge4": -0.11, "Ge5": -0.09, "Ge6": -0.1, "Ge7": -0.28, "Ge8": -0.04, "Ge9": -0.1, "Ge10": -0.19, "Ge11": -0.2, "Ge12": -0.36, "Ge13": -0.28, "Si1": 0.26, "Si2": 0.27, "Si3": 0.18, "Si4": 0.36, "Si5": 0.11, "Si6": 0.1, "Si7": 0.11, "Si8": 0.11, "Si9": 0.1, "Si10": 0.11, "Si11": 0.07, "Si12": 0.27, "Si13": 0.3, "Si14": 0.2, "Si15": 0.27, "Si16": 0.27, "Si17": 0.12, "Si18": 0.7}, "mean_basin_volumes_Å3": {"Ge": 22.7, "Si": 19.5, "P": 25.7}}, "structure": {"cell": {"a": 5.497, "b": 3.926, "c": 31.142, "beta": 90}, "sites": [["Ge", "1a", 0, 0, 0], ["Ge", "1a", -0.0009, 0, 0.2506], ["Ge", "1a", -0.0018, 0, 0.5031], ["Ge", "1a", 0.0104, 0, 0.8753], ["Ge", "1a", 0.2481, 0, 0.5683], ["Ge", "1a", 0.249, 0, 0.3157], ["Ge", "1a", 0.2599, 0, 0.0641], ["Ge", "1a", 0.2703, 0, 0.811], ["Ge", "1b", 0.5091, 0.5, 0.3146], ["Ge", "1b", 0.5096, 0.5, 0.5673], ["Ge", "1b", 0.7479, 0.5, 0.8758], ["Ge", "1b", 0.759, 0.5, 0.1265], ["Ge", "1b", 0.7591, 0.5, 0.3797], ["Si", "1a", 0.0103, 0, 0.1271], ["Si", "1a", 0.0089, 0, 0.3797], ["Si", "1a", 0.2606, 0, 0.9383], ["Si", "1a", 0.2621, 0, 0.6917], ["Si", "1a", 0.2587, 0, 0.1885], ["Si", "1a", 0.2583, 0, 0.441], ["Si", "1a", 0.9983, 0, 0.6316], ["Si", "1b", 0.5, 0.5, 0.9392], ["Si", "1b", 0.5003, 0.5, 0.189], ["Si", "1b", 0.4992, 0.5, 0.4418], ["Si", "1b", 0.5057, 0.5, 0.6922], ["Si", "1b", 0.5104, 0.5, 0.0631], ["Si", "1b", 0.5213, 0.5, 0.8103], ["Si", "1b", 0.7495, 0.5, 0.0005], ["Si", "1b", 0.7492, 0.5, 0.2504], ["Si", "1b", 0.7483, 0.5, 0.5031], ["Si", "1b", 0.7561, 0.5, 0.6308], ["Si", "1b", 0.7804, 0.5, 0.7504], ["P", "1a", 0.0031, 0, 0.7502]], "relaxed_in": "r²SCAN", "starting_structure": "a calculated one from the Open Quantum Materials Database"}, "ground_state": {"method": "r²SCAN", "program": "our DFT code", "energy_above_hull_meV_per_atom": 34, "magnetic_order": "none"}, "run_times": {"this_property": ["Our DFT code, r²SCAN single point with Bader charges (32 atoms, 140 k-points): 70 s on 16 vCPUs (Intel Xeon)."]}}